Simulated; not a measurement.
{"formula": "Ce3N2Te2", "space_group": "C2/m", "property": "band gap", "method": {"name": "HSE06, without phonons or spin–orbit coupling", "program": "dft", "known_error": "We have no test on such magnets, and in our tests on 44 magnetic insulators of 3d metals HSE06 missed the measured gap by 0.7 eV on average."}, "notes": ["The least direct gap is taken within one spin.", "Spin–orbit coupling, which is left out, may narrow this gap.", "In our tests on 257 tellurides, it took 0.2 eV off the gap in the median, and up to 0.6.", "HSE06 with spin–orbit coupling isn't set up here for magnets.", "Coordinates of k are in the reciprocal axes of the conventional cell.", "The remaining notes are on the crystal's structure and ground state.", "r²SCAN leaves the 4f electron of trivalent Ce at the Fermi level, which can make an insulator a metal. A partly filled 4f shell has several states in r²SCAN, and a calculation can end in one that is up to 0.1 eV per atom above the lowest.", "r²SCAN can give a metal moments that are too large, or that the real one lacks, and can choose the wrong order."], "caution": "The crystal's structure or ground state is in some doubt; see the notes after the results.", "structure": {"cell": {"a": 12.772, "b": 4.111, "c": 7.899, "beta": 123.09}, "sites": [["Ce", "2a", 0, 0, 0], ["Ce", "4i", 0.1948, 0, 0.7764], ["N", "4i", 0.1959, 0, 0.0711], ["Te", "4i", 0.4268, 0, 0.6513]], "relaxed_in": "r²SCAN", "starting_structure": "a calculated one from the Alexandria database"}, "values": {"band_gap_eV": 1.25, "gap_type": "indirect, but nearly direct", "valence_top_at": "zone-boundary point k = (0, 0, 0.5)", "conduction_bottom_at": "zone-boundary point k = (1, 0, 0)", "least_direct_gap_eV": 1.27, "least_direct_gap_at": "zone-boundary point k = (1, 0, 0)", "band_gap_with_spin_orbit_eV": null, "sizes_of_the_largest_moments_within_atomic_spheres_μB": {"Ce": 0.93}}, "ground_state": {"method": "r²SCAN", "program": "dft", "energy_above_hull_meV_per_atom": 20, "band_gap_eV": 0.0, "band_gap_with_spin_orbit_eV": 0.0, "magnetic_order": "ferromagnetic", "kind_of_order_is_decided_in_this_method": false}, "notes_on_the_results": {"notes": ["Both edges belong to the majority spin.", "The structure was relaxed as a metal's, since r²SCAN leaves it no gap.", "The remaining notes are on the crystal's structure and ground state.", "The crystal lies 20 meV per atom above another structure of this formula, one built by analogy with a form of Gd₃ONTe₂, in space group Pnma.", "The magnetic order is undecided, since the lowest states are too close to rank with confidence."]}, "run_times": {"this_property": ["HSE06 single point with band energies, 2 runs (7 atoms, 108 k-points, spin-polarised): 13 min (bands at 10 k-points) and 13 min (bands at 5 k-points) on 16 vCPUs (Intel Xeon)."]}}